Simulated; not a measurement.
{"material": "Ruddlesden–Popper Sr₅Ti₄O₁₃ with 4 Pb for Sr in 2 formula units, in the lowest arrangement found, stress-free", "wanted": "its permittivity, soft modes and gap, as a capacitor's dielectric", "series": ["Ruddlesden–Popper Sr₅Ti₄O₁₃ with 4 M for Sr in 2 formula units, in the lowest arrangement found, stress-free: M changes", "Ruddlesden–Popper Sr₅Ti₄O₁₃ with n times 1 Pb for Sr, in the lowest arrangement found, stress-free: the share changes"], "method": "Plane-wave PAW DFT in VASP 6.6.1 (a patched build, r10), at 0 K and without spin, in a neutral periodic cell, Sr₆Pb₄Ti₈O₂₆. It has a cutoff of 600 eV, mostly the GW potentials, a correction for Pulay stress, and 16 k-points, moved a quarter of a step off Γ. The learned potential PET-MAD relaxed all 60 distinct arrangements of the added and missing atoms. It then searched for distortions from 222 shaken starts, and PBEsol relaxed its lowest 4 minima and went on from the lowest. The arrangements had two searches, of which the second and longer favoured symmetric ones, and replaced the first only if PBEsol put it 3 meV per formula unit lower. As the cell repeats, its added Pb atoms form endless sheets of sites under 4 Å apart. Each functional relaxed the atoms and the lattice itself, and went on downhill wherever a vibration at Γ was unstable, alone or with a strain, whose stiffness was taken from the learned potential. So only distortions with this cell's period were tried. PBEsol then relaxed the cell again from forms in which some or all of its oppositely polarised chains of octahedra were made parallel. None ended in another form of this phase that was clearly lower. Force constants are by central differences: along all 129 directions in PBEsol, and along the soft and polar ones (30 in r²SCAN+rVV10 and 31 in the LDA) in the others, with PBEsol's between the rest. Optical permittivities and Born charges are by perturbation theory, which VASP doesn't have for meta-GGAs. So each permittivity that is labelled r²SCAN+rVV10 has that functional's structure and forces, but PBEsol's optical part and Born charges on that structure. For fields of 1 MV/cm, the atoms are relaxed at fixed strain under the field's forces on their zero-field Born charges, with the symmetry that the field leaves. Gaps are on a finer mesh through Γ. A hybrid's is for the r²SCAN+rVV10 structure, as PBEsol's gap there plus the hybrid's change from it on a coarse mesh. The dielectric-dependent hybrid is PBE0 with its share of exact exchange set to 1 over PBEsol's mean optical permittivity there.", "definitions": "Permittivities are relative and at fixed strain, for one domain with classical ions at 0 K, and have no part from moving walls, hopping defects or carriers. a, b and c are the conventional axes of the ideal Ruddlesden–Popper structure, as this cell deforms them. Where it shears them, values along a, b and c are along the three perpendicular directions that lie nearest to them. A mean is a third of the trace. A numerical range is for every force constant being 0.1 eV/Å² stiffer or softer, and a permittivity is given as over a value where a direction that carries a dipole is too flat to resolve. The permittivity between two fields is the change in electric displacement over the change in field, each applied to the relaxed cell. An axis's soft mode is the lowest transverse vibration that gives at least a tenth of the ions' permittivity along it, or else the one that gives most. Where several give about a tenth, a slight change in the forces can change which that is. A negative frequency is an imaginary one. A polar distortion is one that allows a polarisation which the ions on their ideal sites wouldn't, and may be only a dopant's off-centring. Shifts are from the nearest ideal sites, less the anions' mean shift. Their polarisation has no part from the electrons, and includes that of the atoms that move around a dopant or vacancy, which isn't ferroelectricity. Space groups hold within 0.012 Å, and coordinations are Hoppe's effective ones. A cell's framework is the bonds of the cations on Ti's sites, up to 1.3 times each one's mean length. The cell counts as its phase while it keeps most of the ideal framework's bonds, gains few others, and keeps roughly its shape, so it may be tilted, distorted, or rebuilt around a dopant.", "known_errors": ["Against measurements, where the first method is judged by marks that were set beforehand. In these checks alone, a cell with any polar distortion counts as having a 1/ε of 0, since none of the measured crystals is ferroelectric.", "1/ε of titanates and KTaO₃ at room temperature, in r²SCAN+rVV10, PBEsol and the LDA: 5 values are off by a mean 46%, 61% and 32%, or with signs −43%, −61% and −12% (mark 20%). That misses. Scored again afterwards, with each polar cell's own permittivity: 5 values are off by a mean 36%, 42% and 32%, or with signs −33%, −41% and −12%.", "1/ε of rutile, titanates and BaZrO₃ under 50 K, in r²SCAN+rVV10, PBEsol and the LDA: 6 values are off by a mean 32%, 49% and 31%, or with signs −27%, −49% and −2.7% (mark 20%). That misses.", "1/ε between undoped oxides or their axes, in r²SCAN+rVV10, PBEsol and the LDA: 20 changes are off by 23%, 24% and 26% of their mean size (mark 50%); the sign is right in 20, 20 and 20 of 20 (mark 80%). That passes. Scored again afterwards, with each polar cell's own permittivity: 20 changes are off by 24%, 26% and 26% of their mean size; the sign is right in 20, 19 and 20 of 20.", "1/ε with doping or alloying, in rutile, perovskites and MgO, where Al in rutile has only a sign, in r²SCAN+rVV10, PBEsol and the LDA: 7 changes are off by 132%, 122% and 136% of their mean size (mark 50%); the sign is right in 8, 5 and 7 of 10 (mark 80%). That misses. Scored again afterwards, with each polar cell's own permittivity: 7 changes are off by 62%, 72% and 63% of their mean size; the sign is right in 8, 6 and 7 of 10.", "Whether a crystal, alloy or strained film is ferroelectric when cold, in r²SCAN+rVV10, PBEsol and the LDA: it's right in 17, 15 and 17 of 19 (mark 80%). That passes.", "SrTiO₃'s permittivity between ±1 MV/cm at room temperature, from a fit that is probably extrapolated, and which of two directions in rutile a field lowers more, in r²SCAN+rVV10, PBEsol and the LDA: 1 value is off by 39%, 54% and 17%, or with signs 39%, 54% and 17% (mark 30%); the sign is right in 1, 1 and 1 of 1 (mark 100%). That misses.", "Undoped oxides' soft modes at room temperature, in r²SCAN+rVV10, PBEsol and the LDA: 11 values are off by a mean 17%, 27% and 15%, or with signs −14%, −27% and −9% (mark 15%). That misses.", "Undoped oxides' lattice constants at room temperature, in r²SCAN+rVV10, PBEsol and the LDA: 12 values are off by a mean 0.2%, 0.3% and 1.2%, or with signs −0.2%, −0.3% and −1.2% (mark 0.5%). That passes.", "Undoped oxides' optical permittivity, which for the first method is PBEsol's on its structure, in r²SCAN+rVV10, PBEsol and the LDA: 7 values are off by a mean 15%, 16% and 15%, or with signs 15%, 16% and 15% (mark 10%). That misses.", "Undoped oxides' gaps, mostly optical ones, in HSE06, the dielectric-dependent hybrid, r²SCAN+rVV10, PBEsol and the LDA: 18 values are off by a mean 8%, 6%, 29%, 42% and 40%, or with signs −2.6%, 3.0%, −29%, −42% and −40% (mark 10%); 11 changes are off by 38%, 20%, 38%, 48% and 43% of their mean size (mark 50%); the sign is right in 10, 11, 10, 9 and 10 of 11 (mark 80%). That passes.", "A ferroelectric cell's permittivity is that of one frozen domain. So a dopant or strain that makes it more polar can lower it here, and yet raise it at room temperature, by bringing the Curie point nearer. No such permittivity has a check against measurements.", "A finer k-mesh moved a soft mode's force constant by up to 0.1 eV/Å² in rutile, anatase and SrTiO₃, which is about 3% of a permittivity of 100, and 30% of one of 1,000. Equivalent axes can differ by as much. Four cases were repeated whole on finer meshes, which moved their gaps by under 1%.", "In the first 63 repeats in Quantum ESPRESSO, with other potentials, PBEsol's 1/ε differed by a median 3%. Soft crystals differed more: KTaO₃'s permittivity was about 330 here and 2,500 there, and BaO's 109 and 75.", "A doped cell is one arrangement, and not an average over them. So the arrangement, and the cell's shape, can decide the sign of a change, and of a trend with the share.", "The learned potential slightly favours polar forms. Of the first 135 cells that were searched again from another seed, two ended lower, by 1 and 4 meV per formula unit. "], "static_permittivity_along_a_b_c": {"r²SCAN+rVV10": [50.2, 212, 123], "PBEsol": [55.9, 298, 205], "LDA": [108, 191, 164]}, "mean_static_permittivity": {"r²SCAN+rVV10": 129, "PBEsol": 186, "LDA": 154}, "principal_static_permittivities": {"r²SCAN+rVV10": [50.1, 123, 212], "PBEsol": [53.3, 207, 298], "LDA": [100, 171, 191]}, "optical_permittivity_along_a_b_c": {"PBEsol on the r²SCAN+rVV10 structure": [6.24, 6.74, 6.6], "PBEsol": [6.26, 6.75, 6.61], "LDA": [6.5, 6.87, 6.74]}, "along b (the most polarisable axis in PBEsol)": {"static_permittivity's_numerical_range": {"r²SCAN+rVV10": [192, 239], "PBEsol": [257, 358], "LDA": [176, 210]}, "permittivity_between_fields_of_±1_MV_per_cm": {"r²SCAN+rVV10": 132, "PBEsol": 149, "LDA": 136}, "polarisation_gained_in_each_field_uC_per_cm2": {"r²SCAN+rVV10": [11.6, 11.6], "PBEsol": [13.14, 13.14], "LDA": [12.0, 12.0]}, "energy_stored_in_each_field_J_per_cm3": {"r²SCAN+rVV10": [4.84, 4.84], "PBEsol": [5.2, 5.2], "LDA": [5.2, 5.2]}}, "soft_mode_along_a_b_c_per_cm": {"r²SCAN+rVV10": [143, 53, 38], "PBEsol": [141, 47, 39], "LDA": [59, 93, 49]}, "its_share_of_the_ions'_permittivity": {"r²SCAN+rVV10": [0.18, 0.13, 0.15], "PBEsol": [0.22, 0.28, 0.61], "LDA": [0.15, 0.26, 0.46]}, "the_cell's_lowest_and_highest_optical_vibration_per_cm": {"PBEsol": [38, 815]}, "gap_eV": {"r²SCAN+rVV10": 2.21, "PBEsol": 1.86, "LDA": 1.64, "HSE06": 3.14, "dielectric-dependent hybrid": 3.08}, "dielectric-dependent_hybrid's_share_of_exact_exchange": 0.153, "space_group": {"r²SCAN+rVV10": "P-1", "PBEsol": "P-1", "LDA": "P-1"}, "a_b_c_A": {"r²SCAN+rVV10": [3.965, 3.892, 35.989], "PBEsol": [3.954, 3.881, 36.036], "LDA": [3.892, 3.847, 35.765]}, "angles_deg": {"r²SCAN+rVV10": [90.0, 86.5, 90.0], "PBEsol": [90.0, 86.7, 90.0], "LDA": [90.0, 86.7, 90.0]}, "volume_per_formula_unit_A3": {"r²SCAN+rVV10": 277.12, "PBEsol": 276.0, "LDA": 267.33}, "mean_polar_shift_of_Ti_along_a_b_c_A": {"r²SCAN+rVV10": [0.0, 0.0, 0.0], "PBEsol": [0.0, 0.0, 0.0], "LDA": [0.0, 0.0, 0.0]}, "mean_angle_at_the_anions_that_join_octahedra_deg": {"r²SCAN+rVV10": 173.0, "PBEsol": 170.7, "LDA": 170.4}, "what_explains_them_in_r²SCAN+rVV10": {"by_element": {"Pb": {"mean_bond_A": 2.485, "shortest_bond_A": 2.373, "coordination": 5.1, "largest_shift_A": 0.17, "mean_PBEsol_born_charge_along_a_b_c_e": [2.99, 3.77, 3.2]}, "Sr": {"mean_bond_A": 2.75, "shortest_bond_A": 2.627, "coordination": 11.7, "largest_shift_A": 0.17, "mean_PBEsol_born_charge_along_a_b_c_e": [2.58, 2.56, 2.74]}, "Ti": {"mean_bond_A": 1.941, "shortest_bond_A": 1.802, "coordination": 5.6, "largest_shift_A": 0.23, "mean_PBEsol_born_charge_along_a_b_c_e": [6.12, 6.84, 6.89]}, "O": {"largest_shift_A": 0.65, "mean_PBEsol_born_charge_along_a_b_c_e": [-2.94, -3.28, -3.25]}}, "framework's_bonds": {"ideal": 48, "lost": 0, "new": 0}, "valence_edge": {"over_the_mean_potential_at_the_oxygen_cores_eV": 122.63, "elements'_shares": {"O": 0.76, "Pb": 0.22}}, "conduction_edge": {"over_the_mean_potential_at_the_oxygen_cores_eV": 124.84, "elements'_shares": {"Ti": 0.9, "O": 0.07}}}, "changes": {"from": "Ruddlesden–Popper Sr₅Ti₄O₁₃, stress-free", "1000 over the mean static permittivity": {"r²SCAN+rVV10": 5.3, "PBEsol": 4.3, "LDA": 1.7, "methods_agree_on_the_sign": "yes"}, "the permittivity between fields of ±1 MV/cm along the most polarisable axis": {"r²SCAN+rVV10": -35.0, "PBEsol": -42.0, "LDA": -14.0, "methods_agree_on_the_sign": "yes"}, "the gap, in eV": {"r²SCAN+rVV10": -0.04, "PBEsol": 0.02, "LDA": -0.2, "HSE06": -0.24, "dielectric-dependent hybrid": -0.31, "methods_agree_on_the_sign": "too close to tell"}}, "r²SCAN+rVV10_structure": {"cell_A": [[3.963, 3.892, 0.121], [3.963, -3.892, 0.121], [-2.537, -1.945, -18.046]], "fractional_positions": {"Pb": "0.2216 0.5057 0.4332; 0.7237 0.0061 0.4339; 0.2784 0.9943 0.5668; 0.7763 0.4939 0.5661", "Sr": "0.1279 0.5204 0.2152; 0.0006 0.5006 0.0001; 0.6283 0.0204 0.2155; 0.3721 0.9796 0.7848; 0.4994 0.9994 0.9999; 0.8717 0.4796 0.7845", "Ti": "0.3083 0.4711 0.6756; 0.4403 0.4937 0.8918; 0.1917 0.0289 0.3244; 0.8092 0.9707 0.6757; 0.0597 0.0063 0.1082; 0.9398 0.9944 0.8919; 0.6908 0.5293 0.3243; 0.5602 0.5056 0.1081", "O": "0.0431 0.1941 0.6799; 0.0273 0.6889 0.6768; 0.1677 0.2402 0.8919; 0.1848 0.7402 0.8894; 0.1989 0.4199 0.5668; 0.3623 0.4611 0.7839; 0.4569 0.3059 0.3201; 0.5336 0.1966 0.6740; 0.3323 0.2598 0.1081; 0.6694 0.2223 0.8943; 0.3011 0.0801 0.4332; 0.7042 0.9163 0.5669; 0.1377 0.0389 0.2161; 0.8520 0.9693 0.7839; 0.0066 0.9945 0.0000; 0.4727 0.8111 0.3232; 0.5337 0.7030 0.6794; 0.3152 0.7598 0.1106; 0.6864 0.7218 0.8924; 0.9663 0.7970 0.3206; 0.9664 0.3034 0.3260; 0.8136 0.7782 0.1076; 0.8306 0.2777 0.1057; 0.7958 0.5837 0.4331; 0.6480 0.5307 0.2161; 0.4934 0.5055 0.0000"}}, "run_times": ["a search with the learned potential PET-MAD (44 atoms): 401 s on 16 vCPUs (Intel Xeon).", "a search with the learned potential PET-MAD (44 atoms): 376 s on 32 vCPUs (Intel Xeon).", "PBEsol relaxation in VASP, 22 runs (44 atoms): 995 to 2,042 s each on 32 vCPUs (AMD EPYC, Intel Xeon).", "PBEsol forces on displaced atoms in VASP, 23 runs (44 atoms): 1,277 to 3,524 s each on 32 vCPUs (AMD EPYC, Intel Xeon).", "r²SCAN+rVV10 relaxation in VASP, 2 runs (44 atoms): 2,749 to 3,799 s each on 32 vCPUs (AMD EPYC).", "PBEsol permittivity and Born charges by perturbation theory in VASP, 2 runs (44 atoms): 6,244 to 6,985 s each on 32 vCPUs (AMD EPYC, Intel Xeon).", "r²SCAN+rVV10 forces on displaced atoms in VASP, 19 runs (44 atoms): 1,139 to 1,938 s each on 32 vCPUs (AMD EPYC, Intel Xeon).", "r²SCAN+rVV10 relaxation under constant forces in VASP, 2 runs (44 atoms): 2,556 to 4,868 s each on 32 vCPUs (Intel Xeon).", "PBEsol relaxation under constant forces in VASP (44 atoms): 1,302 s on 32 vCPUs (Intel Xeon).", "LDA relaxation in VASP, 2 runs (44 atoms): 1,268 to 1,514 s each on 32 vCPUs (AMD EPYC).", "LDA forces on displaced atoms in VASP, 7 runs (44 atoms): 1,182 to 2,279 s each on 32 vCPUs (AMD EPYC, Intel Xeon).", "LDA permittivity and Born charges by perturbation theory in VASP (44 atoms): 5,704 s on 32 vCPUs (AMD EPYC).", "LDA relaxation under constant forces in VASP, 2 runs (44 atoms): 986 to 1,348 s each on 32 vCPUs (AMD EPYC).", "r²SCAN+rVV10 levels on a fine mesh in VASP (44 atoms): 973 s on 32 vCPUs (AMD EPYC).", "PBEsol levels on a fine mesh in VASP, 2 runs (44 atoms): 430 to 882 s each on 32 vCPUs (AMD EPYC, Intel Xeon).", "LDA levels on a fine mesh in VASP (44 atoms): 530 s on 32 vCPUs (Intel Xeon).", "HSE06 single point in VASP (44 atoms): 4,261 s on 32 vCPUs (AMD EPYC).", "dielectric-dependent hybrid single point in VASP (44 atoms): 4,080 s on 32 vCPUs (AMD EPYC)."]}